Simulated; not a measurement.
{"formula": "Hf4PdAu", "space_group": "P4/mmm", "property": "optical response and colour of a metal", "method": {"name": "r²SCAN", "program": "dft", "known_error": "In our tests on 21 metals, its reflectance near 633 nm missed the measured one by 4 percentage points in the median, but by 19 to 28 in copper, TiN and AuAl₂, and in an earlier test by 38 in VN."}, "notes": ["The spectrum is that of independent particles, without local fields or spin–orbit coupling. The free electrons' damping isn't calculated, but taken as 0.1 eV. The transitions between bands are smeared by 0.1 eV, and their lifetimes, which would smooth peaks and dips, are left out.", "A reflectance is a flat surface's at normal incidence, and the colour is that of its mirror reflection in daylight. They and ε are means over polarisations. The film is free-standing and has that mean ε, and the sunlight is AM1.5G. The sphere is far smaller than the wavelength, and a value for a range is a mean over photon energy. The dip is the lowest clear local minimum from 390 to 750 nm, and its place is only rough.", "The lowest plasmon is taken as the first energy at which ε₁ rises through zero with an ε₂ under 2, or under 5 if that zero is sharp. The strongest peak of energy loss can lie far higher. Over 8 eV ε₁ often grazes zero, so the plasmon can be many eV wide, and another zero could have counted. Its energy hasn't been tested against measurement."], "values": {"unscreened_plasma_energy_of_free_electrons_eV": 3.82, "least_unscreened_plasma_energy_over_polarisations_eV": 2.93, "polarisation_of_plasmon_and_onset": "across c", "lowest_plasmon_eV": 13.29, "interband_onset_eV": null, "reflectance_percent": {"450 nm": 51, "550 nm": 54, "633 nm": 56, "650 nm": 55}, "permittivity_at_633_nm": {"ε1": 3.4, "ε2": 24}, "dip_in_reflectance": {"wavelength_nm": 470, "reflectance_percent": 49}, "interband_ε2": {"0.5 eV": 50, "0.75 eV": 45, "1 eV": 36, "1.25 eV": 26, "1.5 eV": 23, "2 eV": 24, "3 eV": 17, "5 eV": 11}, "colour_CIELAB": {"L*": 79, "a*": 1, "b*": 4, "C*": 4}, "sunlight_absorbed_by_an_opaque_piece_percent": 43, "daylight_through_a_10_nm_film_percent": 21, "width_of_hyperbolic_range_eV": 0.0, "absorption_of_a_small_sphere_in_water_um2_per_um3": {"400 to 700 nm": 13, "700 to 1350 nm": 5.0}, "mean_interband_ε2_from_800_to_2500_nm": 35}, "structure": {"cell": {"a": 3.247, "c": 11.259}, "sites": [["Hf", "2g", 0, 0, 0.3338], ["Hf", "2h", 0.5, 0.5, 0.1538], ["Pd", "1a", 0, 0, 0], ["Au", "1d", 0.5, 0.5, 0.5]], "relaxed_in": "r²SCAN", "starting_structure": "a calculated one from the Alexandria database"}, "ground_state": {"method": "r²SCAN", "program": "dft", "energy_above_hull_meV_per_atom": 2, "magnetic_order": "none"}, "notes_on_the_results": {"notes": ["The free electrons' plasma energy is 3.82 eV (4.2 across c and 2.9 along c). The plasmon is given for light polarised across c, where the crystal conducts best. That polarisation's ε₁ first rises through zero at 0.66 eV, but with an ε₂ of 33 that is too damped to count as a plasmon. The lowest zero that is sharp, or has little loss, is the plasmon at 13.29 eV.", "Up to 8 eV, the mean ε₂ of the transitions between bands has local peaks of 55 at 0.4 eV and 11 at 5.1 eV. For light polarised across c, the ε₂ of the transitions between bands is already over 1 at 0.3 eV, the lowest energy that is looked at, so no onset is given. A clear window, in which it stays under 1 just above the plasmon, is looked for only where the plasmon lies under 5 eV.", "At 633 nm, by axis, ε is 7.2 + 26i across c and −4.3 + 20i along c. Depending on the polarisation, it reflects 55% across c and 58% along c, a contrast of 3 points.", "Between 0.5 and 5 eV, a small sphere of it in water absorbs with its most prominent peak at 4.05 eV, where its cross-section for each volume is 55 μm² per μm³ and ε is 0.02 + 5.5i for the polarisation that absorbs most. The sphere's plasmon needs ε₁ near −3.5 and a small ε₂.", "From 0.66 eV to 1.49 eV, ε₁ is negative for one polarisation and positive for another, and that is the widest of several such stretches. But to count as hyperbolic it has to be larger in size than ε₂ in both, and no such range is 0.05 eV wide. Within that stretch it comes nearest at 0.80 eV, where ε is 7.7 + 36i across c and −17 + 71i along c."]}, "run_times": {"this_property": ["r²SCAN single point with independent-particle optics (6 atoms, 484 k-points, 242-point k-mesh for the optics, 132 bands, k·p interpolation between the k-points): 70 s on 4 vCPUs (AMD EPYC)."]}}